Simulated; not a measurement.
{"formula": "Pu7GeBr12", "space_group": "R-3", "property": "Bader charges", "method": {"name": "r²SCAN+U (U = 1 eV on Pu), with Bader's analysis of the density", "program": "our DFT code", "known_error": "In our tests on over 100 crystals, our DFT code's and VASP's mean charges of an element differed by 0.01 e in the median, and by about 0.3 e at most, in perchlorates, where our DFT code's match a calculation with all the electrons."}, "notes": ["A Bader charge is not an oxidation state: in a salt it's usually smaller, and in an alloy it also counts how the atoms share the space.", "Our own script averages the atoms' charges, and gives any maximum of the density on a bond between two like atoms of a non-metal or metalloid to those atoms.", "Electrons between the atoms, as in an electride, count as an atom's unless the density has a maximum there.", "The values leave out spin–orbit coupling.", "The remaining notes are on the crystal's structure and ground state.", "The ground state's moments on plutonium are the spins alone, without the orbital moments that spin–orbit coupling brings. The real moments on plutonium, and their order, may be quite different, and in many such metals they vanish.", "r²SCAN+U can choose the wrong magnetic order, or give one to a crystal that really has none."], "caution": "The crystal's structure or ground state is in some doubt; see the notes after the results.", "values": {"mean_charges_e": {"Pu": 1.54, "Ge": -1.92, "Br": -0.74}, "mean_basin_volumes_Å3": {"Pu": 24.5, "Ge": 34.3, "Br": 41.6}}, "structure": {"cell": {"a": 15.407, "c": 10.692}, "sites": [["Pu", "3a", 0, 0, 0], ["Pu", "18f", 0.042, 0.1734, 0.3415], ["Ge", "3b", 0, 0, 0.5], ["Br", "18f", 0.0243, 0.5824, 0.1603], ["Br", "18f", 0.0434, 0.1732, 0.8298]], "relaxed_in": "r²SCAN+U (U = 1 eV on Pu)", "starting_structure": "a calculated one from the Alexandria database"}, "ground_state": {"method": "r²SCAN+U", "program": "our DFT code", "energy_above_hull_meV_per_atom": 0, "magnetic_order": "ferromagnetic"}, "notes_on_the_results": {"notes": ["The basins leave out 4% of the cell, where the density is under 0.001 electrons per bohr³.", "The remaining notes are on the crystal's structure and ground state.", "The lowest calculated mixture of competing phases rests on the fitted energy of Pu, with which that metal's compounds can be off by 1 eV for each of its atoms. Alloys and other metal-rich compounds of Pu are left out in r²SCAN+U, and one of them might lower the mixture.", "The crystal comes out as a metal with its U, which suits insulators: a U favours moments, and an order of charges or orbitals that would open a gap can be missed.", "Spin–orbit coupling takes the ground state's density of states at the Fermi level from 0.68 to 0.83 per eV per atom."]}, "run_times": {"this_property": ["Our DFT code, r²SCAN+U single point with Bader charges (20 atoms, 160 k-points, spin-polarised): 3.5 min on 16 vCPUs (Intel Xeon)."]}}